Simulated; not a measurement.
{"formula": "Cu2Mg(PO4)2", "space_group": "C2", "property": "band gap and magnetic moments under pressure", "method": {"name": "r²SCAN, from cells of slightly less and more volume with the shape and atoms relaxed, at 0 K", "program": "dft", "known_error": "In our tests of r²SCAN on nine mostly stiff crystals without moments, the gap's dE/d ln V was on average 1.0 eV from the measured one and its dE/dP 7 meV per GPa, though a soft crystal's error per GPa can be many times that, and those tests say nothing of a magnet's slopes."}, "notes": ["The remaining notes are on the crystal's structure and ground state.", "r²SCAN can choose the wrong magnetic order, or give one to a crystal that really has none."], "caution": "Some of these results are doubtful; see the notes after them.", "structure": {"cell": {"a": 5.51, "b": 9.499, "c": 6.058, "beta": 116.24}, "sites": [["Cu", "2a", 0, 0, 0], ["Cu", "2b", 0, 0.2342, 0.5], ["Mg", "2a", 0, 0.3465, 0], ["P", "2a", 0, 0.6385, 0], ["P", "2b", 0, 0.8936, 0.5], ["O", "4c", 0.043, 0.9924, 0.3225], ["O", "4c", 0.1029, 0.5362, 0.8619], ["O", "4c", 0.2343, 0.7399, 0.1569], ["O", "4c", 0.2494, 0.7985, 0.6456]], "relaxed_in": "r²SCAN", "starting_structure": "a calculated one from the Materials Project"}, "values": {"gap_slope_with_pressure_meV_per_GPa": null, "gap_slope_with_log_volume_eV": null, "least_direct_gap_slope_with_log_volume_eV": null, "log_moment_slope_with_log_volume": null, "hydrostatic_bulk_modulus_GPa": null}, "ground_state": {"method": "r²SCAN", "program": "dft", "energy_above_hull_meV_per_atom": 75, "band_gap_eV": 1.44, "magnetic_order": "antiferromagnetic"}, "notes_on_the_results": {"notes": ["Under pressure the cell has a strain that costs next to nothing, so no slope is given.", "Its elastic constants didn't settle whether the structure is mechanically stable, and these results are for it with its symmetry kept.", "The remaining notes are on the crystal's structure and ground state.", "Another structure of this formula, one from the Materials Project in space group P1, lies 71 meV per atom below the crystal.", "Without a U, the gap in r²SCAN of a compound with moments on an open d shell can be several times too narrow."]}, "run_times": {"this_property": ["r²SCAN relaxation in a fixed cell, 7 runs (26 atoms, 147 k-points, spin-polarised): from 97 s (12 steps) to 6.4 min (13 steps) on 16 vCPUs, summing to 31 min."]}}